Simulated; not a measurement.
{"formula": "Sb2Po2S", "space_group": "R-3m", "property": "relaxed structure and formation energy", "method": {"name": "r²SCAN+rVV10", "program": "our DFT code", "known_error": "On layered crystals in our tests, it missed measured formation enthalpies by 0.08 eV per atom and volumes by 1.9% on average."}, "notes": ["A learned potential took the relaxation's first steps, and DFT finished it. No distortion of lower symmetry was looked for, except any that an order of spins or orbitals brings, so the crystal may be unstable against one.", "The hull is built from a list of measured and predicted phases of these elements, in the same method. Most of those were relaxed by a learned potential and then loosely by DFT, which in a few left the potential's cell as it was.", "Without spin–orbit coupling, which lowers free atoms of Tl, Pb, Bi and Po, the cohesive energy is too high.", "The density takes Po's mass number as 209.", "Our list of phases has no other structure of this formula, so none was compared.", "Nearly all the compounds of Po from which the hull is built are copies of like elements' compounds, so a missing competing phase is likelier than usual.", "Polonium has no stable isotope, so this crystal is radioactive."], "caution": "Some of these results are doubtful; see the notes after them.", "structure": {"cell": {"a": 4.232, "c": 29.958}, "sites": [["Sb", "6c", 0, 0, 0.3874], ["Po", "6c", 0, 0, 0.2184], ["S", "3a", 0, 0, 0]], "relaxed_in": "r²SCAN+rVV10", "before_relaxation": {"source": "a guess, made by putting other elements into another crystal's structure, with its cell estimated from like compounds, by learned potentials and a fit to DFT's volumes", "space_group": "R-3m", "cell": {"a": 4.253, "c": 31.583}, "sites": [["Sb", "6c", 0, 0, 0.3854], ["Po", "6c", 0, 0, 0.2244], ["S", "3a", 0, 0, 0]]}}, "values": {"formation_energy_eV_per_atom": -0.123, "energy_above_hull_meV_per_atom": 4, "cohesive_energy_eV_per_atom": 2.83, "band_gap_eV": 0.0, "states_at_fermi_level_per_eV_per_atom": 0.001, "unenhanced_sommerfeld_coefficient_mJ_per_K2_per_mol_of_atoms": 0.003, "density_g_per_cm3": 7.43, "volume_Å3_per_atom": 30.98, "magnetic_order": "none", "formation_energy_with_spin_orbit_eV_per_atom": -0.08, "band_gap_with_spin_orbit_eV": 0.0, "states_at_fermi_level_with_spin_orbit_per_eV_per_atom": 0.003, "dimensions_of_bonding": 2, "is_polar": false, "nearest_neighbours_Å": {"Sb–S": 2.93, "Sb–Po": 3.05}, "neighbours": {"Sb": "3 S at 2.93 Å and 3 Po at 3.05 Å", "Po": "3 Sb at 3.05 Å", "S": "6 Sb at 2.93 Å [SSb₆ octahedron]"}, "shortest_distances_of_other_pairs_Å": {"Po–Po": 3.95}, "lowest_mixture_of_other_formulas": [{"formula": "Sb8Po9", "space_group": "R-3m", "share_of_atoms": 0.567, "formation_energy_eV_per_atom": -0.033, "structure_is_by_analogy": true}, {"formula": "Sb2S3", "space_group": "Pnma", "share_of_atoms": 0.333, "formation_energy_eV_per_atom": -0.319, "structure_is_from": "the Materials Project"}, {"formula": "Po", "space_group": "P3_221", "share_of_atoms": 0.1, "formation_energy_eV_per_atom": -0.024, "lies_below_the_elements_reference": true, "structure_is_by_analogy": true}], "energy_above_that_mixture_meV_per_atom": 4}, "notes_on_the_results": {"notes": ["Its filled and empty bands overlap or come close between the points of the k-mesh that was tried first. So its energy is from a series of denser meshes, the last two of which agree within 1 meV per atom.", "The values with spin–orbit coupling rest on a further run, with no atom moved. All the others leave it out. In our tests on six compounds, our DFT code and VASP differed by 0.01 eV per atom on average in the coupling's effect on the formation energy. The coupling's change in the states at the Fermi level is only rough, above all near a band's edge, since its tetrahedra aren't corrected for the bands' curvature. The states vary steeply with energy near the Fermi level, so their average can be far from the density at that level itself.", "The states at the Fermi level are averaged over about 0.1 eV. The mesh of k-points doesn't resolve so few, so they and the Sommerfeld coefficient are only rough.", "Through its 3 S, Sb shares edges with 3 Sb, and corners with 9 Sb (Sb–S–Sb 92 to 180°). That count leaves out Po.", "The strongest bonds, judged by their lengths, form layers, and the shortest contact between those is Po–Po at 3.95 Å.", "The formation energy is relative to rhombohedral Sb, simple cubic Po and orthorhombic S₈.", "The relaxed crystal is itself among the listed phases, one built by analogy with a form of Sb₂Te₂Se.", "No moments survive from a start with parallel spins.", "Any gap is under 0.05 eV, as the valence and conduction bands touch or nearly do. They are at most 0.02 eV apart.", "With spin–orbit coupling any gap is at most 0.02 eV.", "Its bands, in r²SCAN+rVV10, touch or overlap only slightly, and that functional can close a real gap."]}, "run_times": {"relaxation_and_ground_state": ["The learned potential PET-MAD, first guess at the structure, which DFT may not use (5 atoms): 10 s on 4 vCPUs (Intel Xeon).", "Our DFT code, r²SCAN+rVV10 single point, 4 runs (5 atoms): from 6 s (100 k-points, light settings) to 32 s (2,000 k-points) on 4 vCPUs (Intel Xeon), summing to 83 s.", "Our DFT code, r²SCAN+rVV10 relaxation, 2 runs (5 atoms, 338 k-points): 12 s (2 steps) and 2.0 min (17 steps) on 16 vCPUs (Intel Xeon).", "Our DFT code, r²SCAN+rVV10 relaxation, 2 runs (5 atoms): 4.6 min (722 k-points, 12 steps) and 5.3 min (2,000 k-points, 8 steps) on 4 vCPUs (Intel Xeon).", "Our DFT code, r²SCAN+rVV10 single point with band energies, 11 runs (5 atoms): from 12 s (392 k-points, bands at 24 k-points) to 71 s (392 k-points, bands at 541 k-points) on 4 vCPUs (Intel Xeon), summing to 4.4 min.", "Our DFT code, r²SCAN+rVV10 single point with band energies (5 atoms, 169 k-points, bands at 541 k-points): 20 s on 16 vCPUs (Intel Xeon).", "Our DFT code, r²SCAN+rVV10 single point with density of states (5 atoms, 121 k-points, 968-point k-mesh for the density of states): 23 s on 4 vCPUs (Intel Xeon).", "Our DFT code, r²SCAN+rVV10+SOC single point with density of states (5 atoms, 121 k-points, 968-point k-mesh for the density of states): 2.1 min on 4 vCPUs (Intel Xeon).", "Our DFT code, r²SCAN+rVV10+SOC single point with band energies (5 atoms, 121 k-points, bands at 8 k-points): 43 s on 4 vCPUs (Intel Xeon).", "Together these used 1.9 vCPU-hours."]}}